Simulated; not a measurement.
{"formula": "SrLuCuS3", "space_group": "Cmcm", "property": "point defect", "of": {"defect": "Lu on Cu's site"}, "method": {"name": "HSE06 supercell at one k-point, with the atoms held where r²SCAN left them after a search in PBEsol, and corrected for its size", "program": "VASP 6.6.1, with our DFT code for the band gap and the permittivities, and pydefect 0.10.1 for the correction"}, "notes": ["Charges from +2 to 0 were calculated, in a supercell of 60 atoms whose images lie 10.0 Å apart. There, at one mean-value k-point, away from Γ, VASP relaxed ten defect structures with PBEsol, and then, with r²SCAN, the best at each charge that the defect held. A relaxation stops, often at its first step in the second functional, once it is predicted to gain under 4 meV more in the first or 8 meV in the second, and that gain is counted. One that runs out of steps may have up to 50 meV left. The size correction (after Kumagai and Oba) uses a static permittivity of 11.7 to 17.7 by axis.", "Only the nearest neighbours are listed, so longer bonds may be left out.", "A shallow level's depth isn't the hybrid's own, since the model takes its mass and permittivity from the study in r²SCAN.", "The remaining notes are on the crystal's structure and ground state.", "r²SCAN puts Cu's and Ag's filled d levels too high, so such a compound's gap is typically 0.6 to 1.1 eV too narrow, and can close."], "caution": "Some of these results are doubtful; see the notes after them.", "values": {"host_band_gap_eV": 2.27, "stable_charges": [2, 1, 0], "further_charges_may_be_stable": true, "transition_levels": [{"charges": "+2/+1", "above_valence_band_eV": 2.12, "below_conduction_band_eV": 0.15, "kind": "shallow donor"}, {"charges": "+1/0", "above_valence_band_eV": 2.23, "below_conduction_band_eV": 0.04, "kind": "shallow donor"}]}, "structure": {"cell": {"a": 3.889, "b": 12.977, "c": 10.01}, "sites": [["Sr", "4c", 0, 0.2518, 0.25], ["Lu", "4a", 0, 0, 0], ["Cu", "4c", 0, 0.5283, 0.25], ["S", "4c", 0, 0.9256, 0.25], ["S", "8f", 0, 0.3653, 0.5648]], "relaxed_in": "r²SCAN", "starting_structure": "a measured one from the Crystallography Open Database"}, "ground_state": {"method": "r²SCAN", "program": "our DFT code", "energy_above_hull_meV_per_atom": 0, "magnetic_order": "none"}, "notes_on_the_results": {"notes": ["VASP then ran HSE06 on two of the defect's structures and on the perfect cell, with the atoms held. Those are the states that were stable in r²SCAN or might become so, and the hybrid hasn't tested any other charge. The valence-band top is the perfect cell's highest level, moved by r²SCAN's step from its k-point to the true top, and the gap of 2.3 eV is HSE06's by our DFT code.", "As the Fermi level rises through the gap, the defect's charge goes from +2 to +1, then 0. (+2/+1) is shallow: no deeper state of its electron was found, and a hydrogen-like model with a calculated band mass of 0.58 free-electron masses binds it by roughly 0.15 eV. (+1/0) is shallow: no deeper state of its electron was found, and a hydrogen-like model with a calculated band mass of 0.58 free-electron masses binds it by roughly 0.038 eV. No negative state was found to be stable in the gap.", "Counting from the valence-band top, the study from r²SCAN's energies, in the same gap, has (+2/+1) shallow, about 0.15 eV from the conduction-band bottom by a hydrogen-like model; (+1/0) shallow, about 0.038 eV from the conduction-band bottom by a hydrogen-like model.", "At a charge of +2, it has 4 S at 2.46 Å, where Cu had 4 S at 2.31 to 2.36 Å.", "In HSE06 some of the charge is in a band at a charge of +1, so that state is left out.", "No run was made at a negative charge, since the search stops where PBEsol shows no level of the defect's own for more electrons, so such a state isn't ruled out.", "These further numbers aren't settled. A state at a charge of +1 isn't counted, since some of the charge is in a band. If it is counted, then by HSE06's own states, at +2 and +1, (+2/+1) lies 0.18 eV below the conduction-band bottom. The energy of so spread an electron depends on the cell. At its one k-point, the perfect crystal's lowest empty level lies 0.37 eV above the conduction-band bottom, and the electron gains up to 0.10 eV by exchange with itself.", "The remaining notes are on the crystal's structure and ground state.", "An estimate puts this formula's other structure higher. It rests on a stored DFT result in our DFT code's r²SCAN+rVV10, shifted by a fit to the scale of our DFT code's r²SCAN. Only the shift depends on a structure that a learned potential relaxed."], "on_the_method": {"known_error": "This sort of defect wasn't checked systematically, but donors' levels deeper than 0.1 eV were 0.3 eV from measured ones on average, and anion vacancies' 0.5 eV."}}, "run_times": {"this_property": ["Our DFT code, r²SCAN single point (12 atoms, 48 k-points): 11 s on 4 vCPUs (Intel Xeon).", "Our DFT code, HSE06 single point (12 atoms, 48 k-points): 44 s on 16 vCPUs (AMD EPYC).", "Our DFT code, r²SCAN single point with band energies (12 atoms, 96 k-points, bands at 4 k-points): 18 s on 4 vCPUs (Intel Xeon).", "Our DFT code, r²SCAN DFPT Γ-point phonons, permittivity and Born charges with their ground state (12 atoms, 81 k-points, further k-points of its own for the field's response): 51 s on 16 vCPUs (AMD EPYC).", "pydefect, finite-size charge corrections, 9 runs: 2 to 4 s each on 4 vCPUs, summing to 24 s.", "Its runs, timed or not, include those on the perfect crystal, and the semilocal search for the defect's structures."]}}